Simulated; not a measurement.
{"defect": "Al in place of Zr", "place": "2.8 Å from the electrode's outer plane at interface 1", "stack": "orthorhombic Hf₀.₅Zr₀.₅O₂ between TiN(111) electrodes", "series": ["Al in place of the oxide's cation, in a stack of orthorhombic Hf₀.₅Zr₀.₅O₂ between TiN(111) electrodes, by its depth", "Impurities in place of the oxide's cation at interface 1, in a stack of orthorhombic Hf₀.₅Zr₀.₅O₂ between TiN(111) electrodes, by the element", "Al in place of the oxide's cation at the interface, for orthorhombic Hf₀.₅Zr₀.₅O₂ between electrodes, by the electrode"], "model": "The clean cell has 356 atoms and an area of 160 Å², with sides of 15.2 and 10.5 Å. It repeats the electrode and the oxide with no vacuum, so it's a shorted capacitor with two interfaces, whose outer planes of metal are 17.9 Å apart. The electrode is 7 atomic planes of rock-salt TiN(111), ending in Ti. It's strained by +1.6% and +1.3% in the plane, to fit the oxide, which has r²SCAN's lattice. The oxide has its exact formula, with no further oxygen for the electrode. Its interior is polarised across the layers, from interface 2 towards interface 1, and its planes of Hf and Zr alternate. From interface 1 to 2, its planes of 12 cations have 12, 24, 24, 24, 24, 24 and 12 O atoms before, between and after them. The learned potential PET-MAD annealed its faces from 2200 K, with springs that kept the electrode whole and the layers from mixing. r²SCAN took the lowest of 3 such stacks, tried 28 local disturbances on it (none of the last round lowered it by over 0.06 eV), and relaxed its atoms and period. It is one model, and a real interface has many structures.", "method": "Plane-wave PAW DFT, with waves that fade out about a cutoff of 510 eV and end at 561, a shifted 2×2×1 k-mesh and 0.2 eV of Gaussian smearing, extrapolated to none. The meta-GGA r²SCAN relaxed all the atoms. The screened hybrid HSE06, the meta-GGA LAK and the GGA PBEsol are single points on its structures. Each functional's last run had a search for lower electronic states, and a free spin unless a note says otherwise. A hybrid gives the oxide the widest gap of these, and is the least suited to the metal. The learned potential PET-MAD relaxed 18 starts at this site. r²SCAN relaxed 3 of the resulting forms. Before r²SCAN's lowest form was chosen, another learned potential relaxed 64 distortions of the best so far, and r²SCAN relaxed 2 of the new forms that it gave. The lattice is the clean stack's. Every formation energy includes r²SCAN's step to a 4×4×1 mesh, which is +0.00 eV. The oxide's band edges are its bulk's in the same functional, lined up by the potential at its inner atoms. The cell is neutral, so any charge on the defect comes from the electrodes, whose Fermi level sets it. Every value is for this cell's 6.3 × 10¹³ defects per cm², with no correction to a lone defect. Inside the oxide that density favours smaller charges, lowers a positive defect's levels and raises a negative one's. No value has vibrations or temperature.", "known_errors": "Against 10 measured barriers for electrons, in stacks with stoichiometric interfaces, HSE06 was 1.34 eV off on average (42% of their size), mostly too low. That failed our check, as it did no better between like cases than predicting no change. Against 8 measured barriers for electrons, in stacks with oxidised interfaces, HSE06 was 0.80 eV off on average (25% of their size), mostly too low. That failed our check, as it did no better between like cases than predicting no change. A defect's shift of the barrier had the measured sign in 9 of 9 cases in HSE06, as a median over sites, though 7 of those medians were under 0.1 eV. No formation energy or size of a shift was checked. Where this model's barriers differ from a real gate's, a defect inside the oxide can take another charge there, and its energy differs by about its charge times that. In r²SCAN, doubling the cell's area (at one k-point) lowered the formation energies of charged defects inside the oxide by 0.07 to 0.21 eV in HfO₂ (four cases, averaging 3.5% of their mean size) and by 0.4 to 0.5 eV in SiO₂ (three, 23%). It moved two in amorphous Al₂O₃ by −0.1 and +0.7 eV, the second of which had rebuilt the small cell's glass, and two at an interface by up to 0.06 eV. A harder search, from other random starts, agreed within 0.02 eV in 22 of 23 sampled cases, and lowered one O vacancy in a glass by 1.4 eV (23%). Both used only PET-MAD. Further starts from another learned potential lowered 5 of 50 cases by over 0.1 eV, by a median of 0.4 eV (19%) and up to 4.8, and the method says whether this case had those. No search annealed, so a lower form can still be missed, above all in a glass.", "notes": ["In HSE06, LAK, r²SCAN and PBEsol the oxide's inner atoms hold a little charge at the Fermi level, in the tails of the electrode's states or in states of their own.", "With a free spin HSE06 makes a false magnet of this electrode (0.10 μB on its average atom), so its values here have no spin.", "In LAK and r²SCAN the spins of far atoms differ from the clean stack's, which adds noise to that energy."], "conventions": "A formation energy exchanges atoms with fcc Al and hcp Zr. A solid element has its r²SCAN structure and no spin, and a hybrid's energy for a metal is a doubtful zero. Edges and peaks count from the Fermi level, and the near atoms' places from the defect, with z rising through the oxide from interface 1 to 2. The barrier runs from the Fermi level to the oxide's conduction edge. The bands' shift fades towards a far electrode because the two are shorted. The barrier's shift follows that of the bands back to the nearer interface, and a positive one raises the electrode's effective work function. A peak is one in the density of Kohn–Sham states on the oxide's atoms near the defect, between −5 and +2.8 eV, and isn't a charge transition level. An orbital of both spins that lay wholly on those atoms would count as two states.", "the_site_in_the_clean_stack_in_r²SCAN": [{"atom": "Zr160", "bonds_angstrom": ["O 2.10", "O 2.19", "O 2.20", "O 2.20", "O 2.27", "O 2.36"], "bader_charge": 2.05}], "formation_energy_eV": {"HSE06": 0.8, "LAK": 1.02, "r²SCAN": 1.01, "PBEsol": 0.99}, "electron_barrier_of_the_clean_interface_eV": {"HSE06": 0.73, "LAK": 0.5, "r²SCAN": 0.49, "PBEsol": 0.39}, "shift_of_that_barrier_eV": {"HSE06": 0.11, "LAK": 0.09, "r²SCAN": 0.08, "PBEsol": 0.06}, "agreement_of_the_functionals": {"formation_energy": "the same sign in all, with a spread of 0.22 eV, or 23% of its mean size", "shift_of_the_barrier": "the same sign in all, with a spread of 0.05 eV, or 59% of its mean size"}, "relaxed_structure": {"r²SCAN": {"bonds_angstrom": {"Al357": {"O174": 1.83, "O169": 1.88, "O184": 1.92, "Ti132": 2.88}}, "largest_move_of_a_host_atom_angstrom": {"within 5 Å": 0.41, "beyond": 0.11}, "near_atoms_angstrom": {"Al357": [0.0, 0.0, 0.0], "O174": [-0.88, -1.33, 0.9], "O169": [-1.17, 1.2, 0.86], "O184": [1.27, 0.83, 1.17], "O147": [1.2, 1.76, -1.52], "O183": [1.68, -1.76, 1.41], "Ti132": [-0.31, 0.89, -2.72], "O143": [-1.78, 1.75, -1.65], "Hf192": [-2.16, -0.23, 2.21], "O148": [2.58, -1.06, -1.47], "Hf193": [0.06, 2.41, 2.09], "Ti135": [1.12, -1.83, -2.75], "Hf194": [0.09, -2.79, 2.13], "Hf196": [2.82, -0.21, 2.14], "Zr153": [-2.79, 2.41, 0.0], "Zr157": [2.84, 2.47, -0.35], "O144": [-3.38, -1.09, -1.35]}}}, "other_minima_without_the_electronic_search": {"r²SCAN": [{"eV_higher": 0.06, "bonded_to": "four O and one Ti"}, {"eV_higher": 0.11, "bonded_to": "three O and one Ti"}, {"eV_higher": 0.84, "bonded_to": "three O and one Ti"}]}, "electrons": {"HSE06": {"oxide_edges_nearest_the_defect_in_the_clean_stack_eV": {"valence": -4.83, "conduction": 0.73}, "those_edges_as_the_layer_of_defects_shifts_them_eV": {"valence": -4.79, "conduction": 0.78}, "peaks_that_it_adds_in_that_gap": [{"eV": -2.29, "state": "filled", "states_on_the_near_atoms": 0.9, "mostly_on": ["Al357"]}], "bader_electrons_gained_by_the_electrode": -0.33, "bader_charges": {"Al357": 1.57, "O174": -1.52, "O169": -1.48, "O184": -1.51, "Ti132": 1.66}, "their_changes_from_the_clean_stack": {"O174": -0.13, "O169": -0.1, "O184": -0.11, "Ti132": 0.08}, "shift_of_the_oxide's_bands_eV_by_distance_from_that_interface": {"4 Å": 0.05, "7 Å": 0.07, "10 Å": 0.07, "12 Å": 0.05, "14 Å": 0.03}}, "LAK": {"oxide_edges_nearest_the_defect_in_the_clean_stack_eV": {"valence": -4.08, "conduction": 0.5}, "those_edges_as_the_layer_of_defects_shifts_them_eV": {"valence": -4.04, "conduction": 0.54}, "peaks_that_it_adds_in_that_gap": [{"eV": -2.02, "state": "filled", "states_on_the_near_atoms": 0.9, "mostly_on": ["Al357"]}], "bader_electrons_gained_by_the_electrode": -0.28, "bader_charges": {"Al357": 1.51, "O174": -1.52, "O169": -1.48, "O184": -1.51, "Ti132": 1.71}, "their_changes_from_the_clean_stack": {"O174": -0.14, "O169": -0.1, "O184": -0.11, "Ti132": 0.08}, "spin_on_the_near_atoms_muB": 0.18, "shift_of_the_oxide's_bands_eV_by_distance_from_that_interface": {"4 Å": 0.04, "7 Å": 0.06, "10 Å": 0.05, "12 Å": 0.03, "14 Å": 0.01}}, "r²SCAN": {"oxide_edges_nearest_the_defect_in_the_clean_stack_eV": {"valence": -3.96, "conduction": 0.49}, "those_edges_as_the_layer_of_defects_shifts_them_eV": {"valence": -3.92, "conduction": 0.53}, "peaks_that_it_adds_in_that_gap": [{"eV": -1.87, "state": "filled", "states_on_the_near_atoms": 0.9, "mostly_on": ["Al357"]}], "bader_electrons_gained_by_the_electrode": -0.34, "bader_charges": {"Al357": 1.58, "O174": -1.5, "O169": -1.46, "O184": -1.5, "Ti132": 1.62}, "their_changes_from_the_clean_stack": {"O174": -0.14, "O169": -0.1, "O184": -0.12, "Ti132": 0.08}, "spin_on_the_near_atoms_muB": 0.01, "shift_of_the_oxide's_bands_eV_by_distance_from_that_interface": {"4 Å": 0.04, "7 Å": 0.05, "10 Å": 0.05, "12 Å": 0.03, "14 Å": 0.02}}, "PBEsol": {"oxide_edges_nearest_the_defect_in_the_clean_stack_eV": {"valence": -3.48, "conduction": 0.39}, "those_edges_as_the_layer_of_defects_shifts_them_eV": {"valence": -3.45, "conduction": 0.42}, "peaks_that_it_adds_in_that_gap": [{"eV": -1.61, "state": "filled", "states_on_the_near_atoms": 0.9, "mostly_on": ["Al357"]}], "bader_electrons_gained_by_the_electrode": -0.36, "bader_charges": {"Al357": 1.6, "O174": -1.46, "O169": -1.41, "O184": -1.44, "Ti132": 1.52}, "their_changes_from_the_clean_stack": {"O174": -0.15, "O169": -0.11, "O184": -0.12, "Ti132": 0.08}, "spin_on_the_near_atoms_muB": 0.0, "shift_of_the_oxide's_bands_eV_by_distance_from_that_interface": {"4 Å": 0.04, "7 Å": 0.04, "10 Å": 0.04, "12 Å": 0.02, "14 Å": 0.02}}}, "run_times": ["search of the defect's forms with the learned potential PET-MAD (356 atoms): 193 s on 16 vCPUs (Intel Xeon).", "relaxation with r²SCAN (356 atoms): 15 s on one H200.", "single point with r²SCAN (356 atoms): 3,447 s on 32 vCPUs (AMD EPYC).", "relaxation with r²SCAN, 3 runs (356 atoms): 4,467 to 6,595 s each on 32 vCPUs (Intel Xeon).", "relaxation with r²SCAN, 3 runs (356 atoms): 76 to 106 s each on one H100.", "relaxations with a learned potential, and not DFT (356 atoms): 17 s on one shared H100.", "single point with r²SCAN, 2 runs (356 atoms): 90 to 125 s each on one H100.", "single point with r²SCAN (356 atoms): 243 s on one H200.", "single point with HSE06, 2 runs (356 atoms): 126 to 2,699 s each on one H200.", "run in the DFT code that needed a larger machine (356 atoms): 1,970 s on 60 vCPUs (Intel Xeon).", "single point with HSE06 (356 atoms): 149 s on one H100.", "single point with LAK, 2 runs (356 atoms): 4,938 to 6,548 s each on 32 vCPUs (AMD EPYC, Intel Xeon).", "single point with PBEsol, 2 runs (356 atoms): 561 to 2,067 s each on 32 vCPUs (AMD EPYC, AMD EPYC 9755)."]}